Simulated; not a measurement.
{"series": "Capture at the levels of Zr_Si–O_i in α-quartz SiO₂", "what_changes": "the charge", "about": "These values are gathered from the members' own records, and the series may have further members that aren't given here. A pair of members is compared in the methods that have both. The methods disagree on it if two put it in opposite orders, each by more than any stated margin, and it's otherwise too close to tell if one is within that margin. Signs are counted likewise. A percentage is null where the mean size is within the margin. Agreement between methods doesn't show that they're right.", "quantities": [{"quantity": "the level above the valence band, in eV", "methods_and_checks": ["DFT, in supercells of 120 to 224 sites, with the screened hybrid HSE06, r²SCAN with 1/ε∞ of exact exchange (DD-r²SCAN), the middle-range hybrid HISS and plain r²SCAN. Each has its own band edges and its own curves, along the line between the two charges' minima. A small v is a vacancy. HSE06's levels passed their lab check, missing 55 measured ones, mostly in Si, Ge and GaN, by 0.13 eV on average (10% of the gap), while HISS's and r²SCAN's failed it. HSE06's differences within a host missed by 0.14 eV, nearly their own mean size, its only three in oxides were about 0.4 eV too shallow, and no gate oxide or silicon nitride was checked."], "members": [{"member": "(+2/+1)", "note": "Its own record has further notes. In Zr_Si–O_i(+2), Zr has left its site. In Zr_Si–O_i(+1), Zr has left its site.", "HSE06": 0.93, "DD-r²SCAN": 2.55, "HISS": 1.47, "r²SCAN": 0.14}, {"member": "(+1/0)", "note": "Its own record has further notes. In Zr_Si–O_i(+1), Zr has left its site.", "HSE06": 1.63, "DD-r²SCAN": 3.33, "HISS": 2.3, "r²SCAN": 0.73}, {"member": "(0/-1)", "note": "Its own record has further notes.", "HSE06": 3.7, "DD-r²SCAN": 5.29, "HISS": 4.43, "r²SCAN": 2.66}], "agreement": {"margin": 0.03, "all methods": {"on_each_member's_sign": {"agree": 3, "disagree": 0}, "on_each_pair's_order": {"agree": 3, "disagree": 0}}, "DD-r²SCAN against HSE06": {"on_each_member's_sign": {"agree": 3, "disagree": 0}, "on_each_pair's_order": {"agree": 3, "disagree": 0}, "mean_difference": 1.64, "mean_absolute_difference_as_percent_of_the_mean_size": 78.4, "mean_absolute_difference_in_changes_between_members_as_percent_of_their_mean_size": 4.0}, "HISS against HSE06": {"on_each_member's_sign": {"agree": 3, "disagree": 0}, "on_each_pair's_order": {"agree": 3, "disagree": 0}, "mean_difference": 0.647, "mean_absolute_difference_as_percent_of_the_mean_size": 31.0, "mean_absolute_difference_in_changes_between_members_as_percent_of_their_mean_size": 6.9}, "r²SCAN against HSE06": {"on_each_member's_sign": {"agree": 3, "disagree": 0}, "on_each_pair's_order": {"agree": 3, "disagree": 0}, "mean_difference": -0.91, "mean_absolute_difference_as_percent_of_the_mean_size": 43.6, "mean_absolute_difference_in_changes_between_members_as_percent_of_their_mean_size": 9.0}}}, {"quantity": "the mean of the two charges' relaxation energies, in eV", "methods_and_checks": ["DFT, in supercells of 120 to 224 sites, with the screened hybrid HSE06, r²SCAN with 1/ε∞ of exact exchange (DD-r²SCAN), the middle-range hybrid HISS and plain r²SCAN. Each has its own band edges and its own curves, along the line between the two charges' minima. A small v is a vacancy. These missed their lab check: 20 in HSE06, mostly in GaN, were too large by 0.17 eV on average (53% of their mean), as an offset and not a factor, though changes within a host were good to 28%."], "members": [{"member": "(+2/+1)", "note": "Its own record has further notes. In Zr_Si–O_i(+2), Zr has left its site. In Zr_Si–O_i(+1), Zr has left its site. HSE06's, HISS's and r²SCAN's rest on an extended curve.", "HSE06": 2.15, "DD-r²SCAN": 2.44, "HISS": 2.39}, {"member": "(+1/0)", "note": "Its own record has further notes. In Zr_Si–O_i(+1), Zr has left its site. r²SCAN's rests on an extended curve.", "HSE06": 2.38, "DD-r²SCAN": 2.65, "HISS": 2.58, "r²SCAN": 2.12}, {"member": "(0/-1)", "note": "Its own record has further notes. HSE06's and r²SCAN's rest on an extended curve.", "HSE06": 3.92, "DD-r²SCAN": 4.48, "HISS": 4.28, "r²SCAN": 3.35}]}, {"quantity": "the classical barrier to capturing a hole, in eV, where the level is in the gap and the curves give one under 2.5", "methods_and_checks": ["DFT, in supercells of 120 to 224 sites, with the screened hybrid HSE06, r²SCAN with 1/ε∞ of exact exchange (DD-r²SCAN), the middle-range hybrid HISS and plain r²SCAN. Each has its own band edges and its own curves, along the line between the two charges' minima. A small v is a vacancy. These missed their lab check: half of 16 in HSE06 were 0.12 to 2.3 eV where the measured activation energy is under 0.09, so a high one doesn't show that the real capture is slow."], "members": [{"member": "(+2/+1)", "note": "Its own record has further notes. In Zr_Si–O_i(+2), Zr has left its site. In Zr_Si–O_i(+1), Zr has left its site. r²SCAN's rests on an extended curve.", "DD-r²SCAN": 0.01}, {"member": "(+1/0)", "note": "Its own record has further notes. In Zr_Si–O_i(+1), Zr has left its site. r²SCAN's rests on an extended curve.", "HSE06": 0.02, "HISS": 0.01}, {"member": "(0/-1)", "note": "Its own record has further notes.", "r²SCAN": 0.09}]}]}